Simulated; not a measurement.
{"formula": "ZrCuIn", "space_group": "P6_3mc", "property": "relaxed structure and formation energy", "method": {"name": "r²SCAN", "program": "dft", "known_error": "On alloys and other crystals with few anions or none in our tests, it missed measured formation enthalpies by 0.05 eV per atom and volumes by 1.5% on average. Its competing phases and elements may have used any of our builds. Put on one zero, their energies agreed within 0.13 meV per atom in nine of ten, but about one magnetic run in fifty ended in another state."}, "notes": ["A learned potential took the relaxation's first steps, and DFT finished it. No distortion of lower symmetry was looked for, except any that an order of spins or orbitals brings, so the crystal may be unstable against one.", "The hull is built from a list of measured and predicted phases of these elements, in the same method. Most of those were relaxed by a learned potential and then loosely by DFT, which in a few left the potential's cell as it was.", "In our tests the cohesive energies of 22 transition metals missed by 0.4 eV per atom on average, and a compound carries its elements' errors in proportion.", "The states at the Fermi level are averaged over about 0.1 eV.", "The formation energy is relative to ω-Zr (lower in r²SCAN than its usual form), fcc Cu and tetragonal In."], "structure": {"cell": {"a": 4.411, "c": 6.769}, "sites": [["Zr", "2a", 0, 0, 0], ["Cu", "2b", "1/3", "2/3", 0.173], ["In", "2b", "1/3", "2/3", 0.764]], "relaxed_in": "r²SCAN", "before_relaxation": {"source": "a calculated one from the Alexandria database", "space_group": "P6_3mc", "cell": {"a": 4.457, "c": 6.766}, "sites": [["Zr", "2a", 0, 0, 0], ["Cu", "2b", "1/3", "2/3", 0.1781], ["In", "2b", "1/3", "2/3", 0.7636]]}}, "values": {"formation_energy_eV_per_atom": -0.316, "energy_above_hull_meV_per_atom": 21, "cohesive_energy_eV_per_atom": 4.31, "band_gap_eV": 0.0, "states_at_fermi_level_per_eV_per_atom": 0.26, "unenhanced_sommerfeld_coefficient_mJ_per_K2_per_mol_of_atoms": 0.61, "density_g_per_cm3": 7.85, "volume_Å3_per_atom": 19.01, "magnetic_order": "none", "dimensions_of_bonding": 3, "is_polar": true, "nearest_neighbours_Å": {"Cu–In": 2.62, "Zr–Cu": 2.8}, "neighbours": {"Zr": "6 Cu (3 at 2.80 and 3 at 3.37 Å), 6 In (3 at 3.01 and 3 at 3.11 Å) and 2 Zr at 3.38 Å", "Cu": "4 In (3 at 2.62 and 1 at 2.77 Å) and 6 Zr (3 at 2.80 and 3 at 3.37 Å)", "In": "4 Cu (3 at 2.62 and 1 at 2.77 Å) and 6 Zr (3 at 3.01 and 3 at 3.11 Å)"}, "lowest_mixture_of_other_formulas": [{"formula": "Cu2ZrIn", "space_group": "Fm-3m", "share_of_atoms": 0.444, "formation_energy_eV_per_atom": -0.281, "structure_is_from": "the Materials Project"}, {"formula": "Zr2In3", "space_group": "P4/m", "share_of_atoms": 0.278, "formation_energy_eV_per_atom": -0.42, "structure_is_from": "Alexandria"}, {"formula": "Zr2Cu2In", "space_group": "P4_2/mnm", "share_of_atoms": 0.278, "formation_energy_eV_per_atom": -0.344, "structure_is_from": "OQMD"}], "energy_above_that_mixture_meV_per_atom": 21}, "notes_on_the_results": {"notes": ["Another structure of this formula, one built by analogy with a form of ZrAuIn, in space group F-43m, lies 15 meV per atom below the crystal. That structure has a formation energy of −0.331 eV per atom and 19.9 Å³ per atom, and is listed with 3 atoms in its primitive cell. On its own mesh of k-points, that structure's gap is 0.1 eV in r²SCAN (a full calculation, which looks between those k-points, may find it up to 1 eV narrower, or closed).", "No lower state came from starting with parallel spins.", "Its electrons could fill whole bands, but these overlap the next by at least 0.74 eV."]}, "run_times": {"relaxation_and_ground_state": ["The learned potential PET-MAD, first guess at the structure, which DFT may not use (6 atoms): 11 s on 4 vCPUs (Intel Xeon).", "r²SCAN single point, 5 runs (6 atoms): from 10 s (384 k-points, light settings) to 15 s (384 k-points, spin-polarised, light settings) on 4 vCPUs, summing to 68 s.", "r²SCAN relaxation (6 atoms, 486 k-points, 5 steps): 16 s on 4 vCPUs (AMD EPYC).", "r²SCAN single point with band energies, 3 runs (6 atoms, 486 k-points): from 9 s (bands at 21 k-points) to 25 s (bands at 174 k-points) on 4 vCPUs, summing to 46 s.", "r²SCAN single point with band energies (6 atoms, 486 k-points, bands at 472 k-points): 9 s on 16 vCPUs (AMD EPYC).", "Together these used 12 vCPU-minutes."]}}